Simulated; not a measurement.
{"formula": "YScCTe", "space_group": "P-6m2", "property": "Bader charges", "method": {"name": "r²SCAN, with Bader's analysis of the density", "program": "our DFT code", "known_error": "In our tests on over 100 crystals, our DFT code's and VASP's mean charges of an element differed by 0.01 e in the median, and by about 0.3 e at most, in perchlorates, where our DFT code's match a calculation with all the electrons."}, "notes": ["A Bader charge is not an oxidation state: in a salt it's usually smaller, and in an alloy it also counts how the atoms share the space.", "Our own script averages the atoms' charges, and gives any maximum of the density on a bond between two like atoms of a non-metal or metalloid to those atoms.", "Electrons between the atoms, as in an electride, count as an atom's unless the density has a maximum there.", "The values leave out spin–orbit coupling."], "values": {"mean_charges_e": {"Y": 1.79, "Sc": 1.71, "C": -2.25, "Te": -1.26}, "mean_basin_volumes_Å3": {"Y": 14.8, "Sc": 11.0, "C": 21.3, "Te": 34.4}}, "structure": {"cell": {"a": 3.732, "c": 13.505}, "sites": [["Y", "2g", 0, 0, 0.3348], ["Sc", "2h", "1/3", "2/3", 0.1503], ["C", "2i", "2/3", "1/3", 0.2378], ["Te", "1a", 0, 0, 0], ["Te", "1d", "1/3", "2/3", 0.5]], "relaxed_in": "r²SCAN", "starting_structure": "a calculated one from the Open Quantum Materials Database"}, "ground_state": {"method": "r²SCAN", "program": "our DFT code", "energy_above_hull_meV_per_atom": 65, "magnetic_order": "none"}, "run_times": {"this_property": ["Our DFT code, r²SCAN single point with Bader charges (8 atoms, 676 k-points): 17 s on 4 vCPUs (Intel Xeon)."]}}